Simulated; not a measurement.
{"formula": "C8H14Cl2N2O2Pd", "space_group": "P-1", "property": "Bader charges", "method": {"name": "r²SCAN+rVV10, with Bader's analysis of the density", "program": "our DFT code", "known_error": "In our tests on over 100 crystals, our DFT code's and VASP's mean charges of an element differed by 0.01 e in the median, and by about 0.3 e at most, in perchlorates, where our DFT code's match a calculation with all the electrons."}, "notes": ["Sites are numbered by element in the order of the structure's list, and are given only where an element's atoms differ by 0.05 e or more.", "A Bader charge is not an oxidation state: in a salt it's usually smaller, and in an alloy it also counts how the atoms share the space.", "Our own script averages the atoms' charges, and gives any maximum of the density on a bond between two like atoms of a non-metal or metalloid to those atoms.", "The remaining notes are on the crystal's structure and ground state.", "In a crystal of molecules, the gap in r²SCAN+rVV10 was typically 35 to 45% narrower than by G₀W₀ in our tests."], "structure": {"cell": {"a": 7.353, "b": 8.4, "c": 9.39, "alpha": 85.25, "beta": 81.33, "gamma": 84.96}, "sites": [["N", "2i", 0.0911, 0.7727, 0.0551], ["N", "2i", 0.3926, 0.2888, 0.5546], ["H", "2i", 0.0241, 0.2667, 0.7266], ["H", "2i", 0.0371, 0.4103, 0.171], ["H", "2i", 0.0884, 0.0568, 0.5829], ["H", "2i", 0.1484, 0.3386, 0.8543], ["H", "2i", 0.1823, 0.5029, 0.2699], ["H", "2i", 0.1697, 0.2952, 0.4372], ["H", "2i", 0.2834, 0.9506, 0.4896], ["H", "2i", 0.369, 0.8609, 0.8582], ["H", "2i", 0.3193, 0.6966, 0.7688], ["H", "2i", 0.3775, 0.1953, 0.3561], ["H", "2i", 0.3693, 0.8526, 0.2145], ["H", "2i", 0.414, 0.1819, 0.8919], ["H", "2i", 0.4764, 0.6536, 0.2097], ["H", "2i", 0.497, 0.6711, 0.88], ["Pd", "1a", 0, 0, 0], ["Pd", "1h", 0.5, 0.5, 0.5], ["C", "2i", 0.0115, 0.3247, 0.8276], ["C", "2i", 0.108, 0.5172, 0.177], ["C", "2i", 0.2268, 0.6847, 0.9926], ["C", "2i", 0.2356, 0.0592, 0.5439], ["C", "2i", 0.2894, 0.2155, 0.4582], ["C", "2i", 0.3623, 0.7317, 0.8679], ["C", "2i", 0.4071, 0.1937, 0.6673], ["C", "2i", 0.4992, 0.2203, 0.7912], ["O", "2i", 0.2457, 0.5331, 0.0472], ["O", "2i", 0.3285, 0.0558, 0.672], ["Cl", "2i", 0.1464, 0.0934, 0.1734], ["Cl", "2i", 0.2053, 0.6257, 0.5279]], "relaxed_in": "r²SCAN+rVV10", "starting_structure": "a measured one from the Crystallography Open Database"}, "values": {"mean_charges_e": {"N": -1.23, "H": 0.08, "Pd": 0.75, "C": 0.5, "O": -1.12, "Cl": -0.56}, "charges_of_unlike_sites_e": {"H1": 0.06, "H2": 0.09, "H3": 0.08, "H4": 0.05, "H5": 0.07, "H6": 0.08, "H7": 0.08, "H8": 0.09, "H9": 0.1, "H10": 0.06, "H11": 0.12, "H12": 0.07, "H13": 0.06, "H14": 0.07, "C1": 0.33, "C2": 0.38, "C3": 1.31, "C4": 0.39, "C5": 0.32, "C6": -0.03, "C7": 1.32, "C8": -0.03}, "mean_basin_volumes_Å3": {"N": 11.5, "H": 6.1, "Pd": 19.5, "C": 8.0, "O": 14.2, "Cl": 31.9}}, "ground_state": {"method": "r²SCAN+rVV10", "program": "our DFT code", "energy_above_hull_meV_per_atom": 217, "magnetic_order": "none"}, "notes_on_the_results": {"notes": ["The remaining notes are on the crystal's structure and ground state.", "Its volume ends 6% smaller than in the measured structure from which it began. The calculation leaves out thermal and zero-point expansion."]}, "run_times": {"this_property": ["Our DFT code, r²SCAN+rVV10 single point with Bader charges (58 atoms, 72 k-points): 35 s on 16 vCPUs (Intel Xeon)."]}}